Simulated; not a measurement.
{"step": "H2O* + O* → 2 OH*", "covered_by": "O*, 10 in the cell, or 9.7 a nm²", "face": "Ir(111)", "about": "Part of a network of reactions for the thermal atomic layer deposition of Ir on itself. The slab was cut from the crystal at rev-vdW-DF2's lattice (a = 3.859 Å), and is 11.1 Å thick, with its lowest 67% of atoms held. In rev-vdW-DF2's tests of this slab with Cl, CO and an adatom, a finer k-mesh than the energies' moved an energy of adsorption by up to 0.02 eV (1.0%), a wider cell (where the site was the same) by 0.05 eV (2.3%), and more held layers by 0.06 eV (2.9%), where the percentages are of those energies' mean size.", "method": "Plane-wave PAW DFT in our DFT code. rev-vdW-DF2 made the structures and vibrations, from starts that learned potentials proposed, and r²SCAN+rVV10, optB88-vdW and RPBE are single points on those structures. optB88-vdW is close kin to rev-vdW-DF2, so their agreement shows little. RPBE has no dispersion, so it binds large fragments too weakly, to the slab and to each other. A star marks what is adsorbed. Energies are electronic, with no zero-point energy unless they say so. PET-MAD ran with D3 dispersion. The slab is Ir96, with its lowest 64 atoms held, in a cell of 1.03 nm² by 27.5 Å, with a dipole correction. Its k-mesh is 2×2 shifted for structures and 3×3 shifted for energies, which are extrapolated from a Gaussian smearing of 0.2 eV. Each energy had a search for lower electronic states. rev-vdW-DF2's also tested for a magnet, and the other methods have spin only where it found one. In a bond or a structure the slab's atoms are marked (s) and the layer's (l), and z is from the slab's highest atom under the layer alone. Atoms count as bonded within 1.22 times the sum of their covalent radii plus 0.1 Å, and hollows of different stacking aren't told apart. Wavenumbers are with the slab held still, so by the reduced mass the stretch of a bond to one of its atoms is too low, by up to about half where that atom is much the lighter. The layer is held still too, so the stretch of a heavy atom's bond to one of its light atoms can be several times too low. The layer's copies are spectators, and whatever the equation names is added to them. Every structure has that same count, which stay whole on the slab but are arranged anew, and its energy is taken against the layer alone, as its own search arranged it, which needn't be the lowest way. What is added can squeeze the spectators into the rest of a small cell, which can cost more than on a wide face at this coverage. Only a metal atom that is added, bare or in a complex, may bond to spectators, and not if one of its ligands is their like. Any other bond to one counts as another species, and so as another step. Whether such a layer would form, or last at a process's temperature, isn't tested here. Each reactant and product is at its lowest found, in a cell of its own with the whole layer.", "the_layer_alone_in_rev-vdW-DF2": {"copies_by_their_bonds": {"O to 3 Ir": 10}}, "search": "The learned potential PET-MAD began 18 scans and 40 guesses with the bonds half made, tried tops in 64 further arrangements of the spectators, and refined the lowest. DFT tried 3 of its lowest paths, and a lower one may exist. Moves between sites, of the spectators too, are taken to be faster than the step.", "known_errors": ["Against 15 barriers of small molecules on Ru, Rh, Ir and NiAl, derived from measurements (three are those of functionals that match molecular beams, one of them RPBE), the mean absolute error was 0.41 eV (46% of the mean size) in rev-vdW-DF2, 0.50 (55%) in r²SCAN+rVV10, 0.35 (39%) in optB88-vdW and 0.16 (18%) in RPBE. On average rev-vdW-DF2 put the 7 from the gas 0.56 eV (77%) too low, the 5 splittings on the surface 0.29 eV (31%) too low and the 3 recombinations 0.28 eV (22%) too high. In rev-vdW-DF2, 29 differences between them of over 0.2 eV (0.87 on average) were 58% off, and 86% had the right sign. So rev-vdW-DF2 missed our pass mark (0.2 eV and 25%, with differences under 50% off and 85% right in sign). RPBE met it. Trends between faces are barely tested. No measured case had a halogen, a precursor or a large ligand, or was on Mo or a silicide.", "That check is of clean faces. Among spectators only two values were checked, water's binding among O on Ru and CO's barrier to burning among O on Rh (with 0.44 of a layer, against the measured 0.5), and the mean absolute error was 0.18 eV (20% of the mean size) in rev-vdW-DF2, 0.33 (37%) in r²SCAN+rVV10, 0.18 (21%) in optB88-vdW and 0.27 (30%) in RPBE. These are too few for a pass.", "A lower arrangement may exist. A fragment that is no step's reactant has seldom had such a start.", "Of 161 random states and tops on covered faces, a search twice as long from another seed found one lower by over 0.1 eV for 29 (18%), by 1.12 eV at most, and only a higher one for 25. It found one for 1 of the 2 that had none.", "In 14 random cases with no spin in the narrower cells, VASP's r²SCAN+rVV10 gave the saddles' heights over their two ends within 0.008 eV of this program's on average (1.0% of their mean size), and 0.04 eV at worst."], "outcome": "The top is a saddle that was converged on DFT's forces, with a negative curvature along its mode. DFT relaxations from its two sides gave the structures before and after it. Those could stop at 0.05 eV/Å, so either may be a shelf and no true minimum.", "top_above_the_reactants_eV": {"covered": {"rev-vdW-DF2": 0.16, "r²SCAN+rVV10": 0.28, "optB88-vdW": 0.18, "RPBE": 0.19, "range": "0.12 eV, 59% of their mean size (0.12 eV without RPBE)"}, "clean": {"rev-vdW-DF2": 0.28, "r²SCAN+rVV10": 0.3, "optB88-vdW": 0.28, "RPBE": 0.35}}, "top_above_the_products_eV": {"covered": {"rev-vdW-DF2": 0.04, "r²SCAN+rVV10": 0.03, "optB88-vdW": 0.1, "RPBE": 0.24, "range": "0.21 eV, 205% of their mean size (0.07 eV without RPBE)"}, "clean": {"rev-vdW-DF2": -0.21, "r²SCAN+rVV10": -0.17, "optB88-vdW": -0.2, "RPBE": -0.23}}, "reaction_energy_eV": {"covered": {"rev-vdW-DF2": 0.12, "r²SCAN+rVV10": 0.24, "optB88-vdW": 0.08, "RPBE": -0.05, "range": "0.29 eV, 237% of their mean size (0.16 eV without RPBE)", "signs": "differ, but only by RPBE's"}, "clean": {"rev-vdW-DF2": 0.49, "r²SCAN+rVV10": 0.47, "optB88-vdW": 0.48, "RPBE": 0.58}}, "rise_of_the_top_from_the_clean_face_eV": {"rev-vdW-DF2": 1.26, "r²SCAN+rVV10": 1.23, "optB88-vdW": 1.3, "RPBE": 1.4, "range": "0.17 eV, 13% of their mean size (0.07 eV without RPBE)", "signs": "agree"}, "rates": {"about": "By transition-state theory, at kT/h over the highest in free energy of the top and the two sides, with no tunnelling, diffusion or count of equivalent paths. Where two fragments meet, a constant is per site, and is to be multiplied by both coverages. The adsorbate's atoms vibrate harmonically on a rigid slab, with imaginary modes and those under 50 cm⁻¹ raised to that, which understates the entropy of what is loosely bound. They leave out the layer's own vibrations and the entropy of its arrangements.", "°C": [200, 300, 400], "forward": {"rev-vdW-DF2_zero_point_change_to_the_top_eV": -0.11, "rev-vdW-DF2_prefactor_over_the_top_at_300_°C_per_s": "1.7e+12", "log10_rate_constant_per_s": {"rev-vdW-DF2": [11.6, 11.7, 11.8], "r²SCAN+rVV10": [10.4, 10.7, 11.0], "optB88-vdW": [11.5, 11.6, 11.7], "RPBE": [11.3, 11.5, 11.6], "range": [1.2, 1.0, 0.8], "range_without_RPBE": [1.2, 1.0, 0.8]}}, "backward": {"rev-vdW-DF2_zero_point_change_to_the_top_eV": -0.04, "rev-vdW-DF2_prefactor_over_the_top_at_300_°C_per_s": "3.4e+11", "log10_rate_constant_per_s": {"rev-vdW-DF2": [11.6, 11.5, 11.5], "r²SCAN+rVV10": [11.7, 11.6, 11.6], "optB88-vdW": [11.0, 11.0, 11.1], "RPBE": [9.5, 9.8, 10.0], "range": [2.2, 1.8, 1.6], "range_without_RPBE": [0.7, 0.6, 0.5]}}}, "in_rev-vdW-DF2": {"apart": {"H2O*": "O to 1 Ir", "O*": "O to 3 Ir", "OH*": "O to 1 Ir"}, "along_the_path": {"before": {"eV_against_the_top_on_the_structures_mesh": -0.02, "parting_O1–H2_Å": 1.05, "forming_H2–O4_Å": 1.51, "bonded": "O to 1 Ir; O to 2 Ir"}, "top": {"eV_against_the_top_on_the_structures_mesh": 0.0, "parting_O1–H2_Å": 1.17, "forming_H2–O4_Å": 1.26, "bonded": "O to 1 Ir; O to 2 Ir"}, "after": {"eV_against_the_top_on_the_structures_mesh": -0.06, "parting_O1–H2_Å": 1.49, "forming_H2–O4_Å": 1.05, "bonded": "O to 1 Ir; O to 2 Ir"}}, "at_the_top": {"bonds_to_the_slab_Å": {"O1–Ir(s)": [2.11], "O4–Ir(s)": [2.05, 2.06]}, "own_bonds_Å": {"O1–H2": 1.17, "O1–H3": 0.98}, "bader_charge_e": -0.68, "bader_charges_e": {"O1": -1.03, "H2": 0.61, "H3": 0.58, "O4": -0.83}, "work_function_eV": {"the_layer_alone": 6.36, "with_it": 6.21}, "wavenumbers_cm-1": "635i 171 201 341 440 522 584 719 849 1347 1576 3594", "to_the_nearest_spectators_Å": ["H3–O(l) 2.42", "O4–O(l) 2.82", "O4–O(l) 2.85"], "structure_Å": "O1 0.00 0.00 2.00; H2 0.05 -1.17 2.02; H3 0.82 0.40 2.37; O4 0.03 -2.36 1.60; Ir(s) 0.02 0.07 -0.11; Ir(s) -1.25 -2.27 -0.01; Ir(s) 1.30 -2.32 -0.02; O(l) 2.64 1.54 1.25; O(l) 2.71 -3.14 1.20; O(l) -2.69 -3.07 1.19"}}, "notes": ["Where a top lies below the reactants or the products, the barrier is only the rise to the higher of those."], "run_times": ["a search for a fragment's layers with the learned potential PET-MAD (114 atoms): 1,346 s on 16 vCPUs (AMD EPYC).", "anneals by molecular dynamics, and relaxations with a learned potential, and not DFT (106 atoms): 139 s on one shared H100.", "relaxations with a learned potential, and not DFT (106 atoms): 1 s on one shared H100.", "rev-vdW-DF2 relaxation of a slab in our DFT code, 5 runs (106 atoms): 68 to 145 s each on 16 vCPUs (AMD EPYC, Intel Xeon).", "rev-vdW-DF2 single point on a slab in our DFT code, with a search for lower electronic states, 3 runs (106 to 110 atoms): 48 to 646 s each on 16 vCPUs (AMD EPYC).", "a search for a fragment's poses with the learned potential PET-MAD (99 atoms): 118 s on 16 vCPUs (AMD EPYC).", "a search for a step's saddles with the learned potential PET-MAD, 2 runs (100 to 110 atoms): 1,323 to 1,570 s each on 16 vCPUs (AMD EPYC).", "a search for a fragment's poses among spectators with the learned potential PET-MAD (109 atoms): 208 s on 16 vCPUs (AMD EPYC).", "rev-vdW-DF2 search for a saddle and its ends in our DFT code, with the learned potential PET-MAD choosing the steps (110 atoms): 2,784 s on 16 vCPUs (Intel Xeon).", "r²SCAN+rVV10 single point on a slab in our DFT code, with a search for lower electronic states, 2 runs (106 to 110 atoms): 225 to 512 s each on 16 vCPUs (AMD EPYC, Intel Xeon).", "optB88-vdW single point on a slab in our DFT code, with a search for lower electronic states, 2 runs (106 to 110 atoms): 71 to 102 s each on 16 vCPUs (AMD EPYC, Intel Xeon).", "RPBE single point on a slab in our DFT code, with a search for lower electronic states, 2 runs (106 to 110 atoms): 48 to 149 s each on 16 vCPUs (AMD EPYC, Intel Xeon).", "rev-vdW-DF2 force constants of an adsorbate by finite differences in our DFT code (110 atoms): 1,056 s on 16 vCPUs (Intel Xeon)."]}